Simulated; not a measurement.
{"material": "amorphous Sn₄₇In₄₄W₉ oxide", "nominal_atomic_percent": {"In": 15.33, "O": 65.16, "Sn": 16.38, "W": 3.14}, "how_its_cells_were_made": "The learned potential PET-MAD-S 1.6 cooled 6 melts of about 102 atoms (starting temperature 3500 to 4000 K) at 77 to 88 K/ps, with its pressure corrected to DFT's, to 45% of their starting temperature, and then to 300 K in a few ps. VASP, in r²SCAN+rVV10 without spin, then relaxed each glass's atoms and volume at 0 K. Springs kept the hot anions from pairing. So fast a quench leaves more disorder than a real glass has, and the composition may really crystallise or unmix.", "cells": 6, "density": {"method": "The volume that VASP's r²SCAN+rVV10 gave after the learned potential's quench.", "known_error": "It was 4% from the measured density (root mean square) in 45 oxide glasses and dense films.", "g_per_cm3": 6.73}, "thermal_conductivity": {"method": "Calculated by the harmonic theory of Allen and Feldman, in r²SCAN+rVV10 without spin, by our plane-wave PAW DFT code. That relaxed each cell's atoms again at its volume, to 0.003 eV/Å, and found its force constants by perturbation theory, at 500 eV and Γ. They were interpolated to 4×4×4 wavevectors, with the long-ranged forces of the Born charges. A mode's diffusivity sums its couplings to the others by the heat flux, and we gave that sum's delta function a Gaussian's standard deviation of 1 to 1.1 meV, which is four spacings of the lower half of the modes. The modes have Bose–Einstein statistics, and the structure is frozen at every temperature. Anharmonicity, the long free paths of sound waves, any electrons' heat and a film's interfaces are left out.", "known_error": "It usually reads low, and it failed its check on films. For about 55 bulk oxide glasses at room temperature, it gave a median 0.8 of the measured value, and 0.65 to 1.1 for eight in ten. About a quarter of those were measured as diffusivities, which we multiplied by our own heat capacities. For 19 oxide and nitride films the median was 0.8 too, but that range was 0.5 to 1.6, and it predicted the changes between one laboratory's films no better than assuming none. In–Zn and In–Ga–Zn oxides read 0.45 to 0.75, and no oxide of Hf or Zr could be checked. Other temperatures are nearly unchecked, and the cold values can be much lower still, as Si₃N₄'s was at 100 K.", "numerical_tests": "In tests on three to fourteen oxide cells each, other k-points, a higher cutoff or HSE06 moved the value at 300 K by under 2%. Twice the atoms moved Al₂O₃'s by 2%, and SiO₂'s by −1 ± 8%. VASP's force constants, with our own sum, agreed within 3% in two cells.", "cautions": ["Some of these results are doubtful; see the notes after them."], "at_300_k_w_per_m_k": 0.746, "its_standard_error_over_the_cells": 0.008, "by_cell_at_300_k_w_per_m_k": {"1": 0.757, "2": 0.739, "3": 0.763, "4": 0.73, "5": 0.721, "6": 0.768}, "thermal_diffusivity_at_300_k_mm2_per_s": 0.31, "by_temperature_w_per_m_k": {"100 K": 0.415, "150 K": 0.546, "200 K": 0.637, "250 K": 0.701, "300 K": 0.746, "400 K": 0.802, "500 K": 0.832, "600 K": 0.85}, "notes_on_the_results": {"cautions": ["In cell 1, some interpolated modes away from Γ are imaginary, and are left out."]}}, "minimum_thermal_conductivity": {"method": "Cahill and Pohl's formula, for comparison, with the speeds of sound from Voigt's averages of VASP's r²SCAN+rVV10 elastic constants. For those a learned potential proposed how the ions follow a strain.", "known_error": "For about 75 oxides and nitrides, the value at 300 K was a median 1.0 times the measured one, and 0.7 to 1.6 for eight in ten. Such cells' Young's moduli average about a fifth under the measured ones, so the speeds are probably a tenth low.", "longitudinal_and_transverse_speeds_km_per_s": [4.74, 2.48], "at_300_k_w_per_m_k": 0.88, "at_high_temperature_w_per_m_k": 0.97}, "thermodynamics": {"method": "Our harmonic sums over the same r²SCAN+rVV10 modes of our DFT code, at constant volume.", "known_error": "They weren't checked against measurements. They leave out anharmonicity, expansion, the glass transition and the configurational entropy.", "heat_capacity_j_per_g_k": {"100 K": 0.157, "150 K": 0.229, "200 K": 0.285, "250 K": 0.327, "300 K": 0.358, "400 K": 0.397, "500 K": 0.42, "600 K": 0.433}, "vibrational_entropy_at_300_k_j_per_k_and_mole_of_atoms": 20.9, "zero_point_energy_mev_per_atom": 66.3}, "vibrations": {"method": "Our sums over the same harmonic r²SCAN+rVV10 modes and Allen–Feldman diffusivities of our DFT code, with the cells pooled. A participation ratio is 1 where all atoms share a mode's energy equally.", "known_error": "They weren't checked against measurements. In four cells of various glasses, VASP's wavenumbers agreed within about 5 cm⁻¹ (root mean square). So small a cell describes the lowest band poorly, and overstates a localised mode's participation ratio.", "columns": ["per cent of the modes", "their mean diffusivity in mm²/s", "per cent of the conductivity at 300 K", "their mean participation ratio at Γ", "per cent of the infrared intensity at Γ, by the Born charges of every cell"], "by_wavenumber_per_cm": {"0 to 100": [10.6, 0.534, 23.7, 0.25, 1.3], "100 to 200": [20.2, 0.392, 32.1, 0.34, 6.1], "200 to 300": [16.7, 0.254, 16.0, 0.37, 13.8], "300 to 400": [12.4, 0.208, 8.7, 0.28, 17.5], "400 to 500": [12.2, 0.235, 8.3, 0.25, 21.6], "500 to 600": [11.2, 0.236, 6.5, 0.23, 18.2], "600 to 700": [9.2, 0.198, 3.7, 0.17, 11.4], "700 to 800": [5.1, 0.116, 1.0, 0.1, 5.5], "800 to 900": [1.3, 0.057, 0.1, 0.04, 3.2], "900 to 1000": [0.9, 0.017, 0.0, 0.03, 1.3], "1000 to 1100": [0.1, 0.004, 0.0, 0.02, 0.1]}}, "dielectric_response": {"method": "Perturbation theory in r²SCAN+rVV10 by our DFT code, on a shifted 2×2×2 mesh, with the ions' part from the harmonic modes at Γ. One soft mode can dominate that part in a cell, so these are medians over every cell.", "known_error": "These weren't themselves checked against measurements. In 356 oxide cells both constants were a median 2% above those of a method in VASP, whose static constant erred by about 25% against measured oxides. That one was 1.6 to 1.8 times too high for five of nine films with much La or Zr, and only 0.4 to 0.6 of the four highest measured constants, those of Nb₂O₅, SrTa₂O₆, LaLuO₃ and a bismuth borate.", "electronic_dielectric_constant": 4.34, "static_dielectric_constant": 17.2, "mean_born_charges_e": {"In": 3.39, "O": -2.11, "Sn": 4.13, "W": 5.84}}, "run_times": ["r²SCAN+rVV10 relaxation, perturbation theory with a field and Allen–Feldman sums in our DFT code, 6 runs (99 to 103 atoms): 649 to 831 s each on 16 vCPUs (AMD EPYC)."]}